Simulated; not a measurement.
{"formula": "BaMgAg2Zn", "space_group": "Imm2", "property": "relaxed structure and formation energy", "method": {"name": "r²SCAN", "program": "dft", "known_error": "On alloys and other crystals with few anions or none in our tests, it missed measured formation enthalpies by 0.05 eV per atom and volumes by 1.5% on average. Its competing phases and elements may have used any of our builds. Put on one zero, their energies agreed within 0.13 meV per atom in nine of ten, but about one magnetic run in fifty ended in another state."}, "notes": ["A learned potential took the relaxation's first steps, and DFT finished it. No distortion of lower symmetry was looked for, except any that an order of spins or orbitals brings, so the crystal may be unstable against one.", "The hull is built from a list of measured and predicted phases of these elements, in the same method. Most of those were relaxed by a learned potential and then loosely by DFT, which in a few left the potential's cell as it was.", "In our tests the cohesive energies of 22 transition metals missed by 0.4 eV per atom on average, and a compound carries its elements' errors in proportion.", "The states at the Fermi level are averaged over about 0.1 eV.", "A label such as Ag1 counts that element's sites, in the structure's order.", "The formation energy is relative to bcc Ba, hcp Mg, fcc Ag and hcp Zn.", "Our list of phases has no other structure of this formula, so none was compared."], "structure": {"cell": {"a": 4.373, "b": 4.523, "c": 12.462}, "sites": [["Ba", "2a", 0, 0, 0], ["Mg", "2b", 0, 0.5, 0.2515], ["Ag", "2a", 0, 0, 0.6088], ["Ag", "2b", 0, 0.5, 0.7563], ["Zn", "2a", 0, 0, 0.3848]], "relaxed_in": "r²SCAN", "before_relaxation": {"source": "a calculated one from the Alexandria database", "space_group": "Imm2", "cell": {"a": 4.302, "b": 4.664, "c": 12.589}, "sites": [["Ba", "2a", 0, 0, 0], ["Mg", "2b", 0, 0.5, 0.2525], ["Ag", "2a", 0, 0, 0.6072], ["Ag", "2b", 0, 0.5, 0.7515], ["Zn", "2a", 0, 0, 0.3853]]}}, "values": {"formation_energy_eV_per_atom": -0.183, "energy_above_hull_meV_per_atom": 67, "cohesive_energy_eV_per_atom": 2.37, "band_gap_eV": 0.0, "states_at_fermi_level_per_eV_per_atom": 0.42, "unenhanced_sommerfeld_coefficient_mJ_per_K2_per_mol_of_atoms": 0.99, "density_g_per_cm3": 5.97, "volume_Å3_per_atom": 24.65, "magnetic_order": "none", "dimensions_of_bonding": 3, "is_polar": true, "nearest_neighbours_Å": {"Ag–Zn": 2.71, "Mg–Zn": 2.81, "Ba–Ag": 3.43}, "neighbours": {"Ba": "8 Ag (4 at 3.43, 2 at 3.79 and 2 at 3.87 Å), 4 Zn at 3.46 Å and 4 Mg (2 at 3.79 and 2 at 3.86 Å)", "Mg": "2 Zn at 2.81 Å, 6 Ag (2 at 2.82 and 4 at 3.15 Å) and 4 Ba (2 at 3.79 and 2 at 3.86 Å)", "Ag1": "1 Zn at 2.79 Å, 2 Mg at 2.82 Å, 2 Ag at 2.91 Å and 4 Ba at 3.43 Å", "Ag2": "2 Zn at 2.71 Å, 2 Ag at 2.91 Å, 4 Mg at 3.15 Å and 4 Ba (2 at 3.79 and 2 at 3.87 Å)", "Zn": "3 Ag (2 at 2.71 and 1 at 2.79 Å), 2 Mg at 2.81 Å and 4 Ba at 3.46 Å"}, "lowest_mixture_of_other_formulas": [{"formula": "BaAg2", "space_group": "P6/mmm", "share_of_atoms": 0.39, "formation_energy_eV_per_atom": -0.291, "structure_is_from": "the Materials Project"}, {"formula": "BaZn5", "space_group": "Cmcm", "share_of_atoms": 0.24, "formation_energy_eV_per_atom": -0.26, "structure_is_from": "the Materials Project"}, {"formula": "BaMg4Ag2", "space_group": "P4_2/mnm", "share_of_atoms": 0.21, "formation_energy_eV_per_atom": -0.191, "structure_is_from": "Alexandria"}, {"formula": "MgAg", "space_group": "Pm-3m", "share_of_atoms": 0.16, "formation_energy_eV_per_atom": -0.211, "structure_is_from": "the Materials Project"}], "energy_above_that_mixture_meV_per_atom": 67}, "notes_on_the_results": {"notes": ["The BaAg₂ in the mixture lies 7 meV per atom below a measured form, which is in space group Imma (COD 2009180).", "No lower state came from starting with parallel spins."]}, "run_times": {"relaxation_and_ground_state": ["The learned potential PET-MAD, first guess at the structure, which DFT may not use (5 atoms): 12 s on 4 vCPUs (AMD EPYC).", "r²SCAN single point, 5 runs (5 atoms): from 8 s (256 k-points, light settings) to 19 s (256 k-points, spin-polarised, light settings) on 4 vCPUs (AMD EPYC), summing to 73 s.", "r²SCAN relaxation (5 atoms, 320 k-points, 9 steps): 37 s on 4 vCPUs (AMD EPYC).", "r²SCAN relaxation (5 atoms, 768 k-points, 5 steps): 14 s on 16 vCPUs (AMD EPYC).", "r²SCAN single point with band energies (5 atoms, 392 k-points, bands at 296 k-points): 41 s on 4 vCPUs (AMD EPYC).", "Together these used 15 vCPU-minutes."]}}